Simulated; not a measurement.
{"formula": "Nb6Ir7Al16", "space_group": "Fm-3m", "property": "Mössbauer parameters", "of": {"nucleus": "193Ir"}, "method": {"name": "r²SCAN", "program": "dft", "known_error": "These runs use's own PAW data, which differ from the ground state's."}, "notes": ["Spin–orbit coupling is left out, which can move the gradients at and beside Ir. In our tests it moved some heavy elements' by next to nothing, and Bi's in Bi₂Se₃ by over half."], "values": {"sites": {"Ir1": {"isomer_shift_mm_per_s": 1.21, "quadrupole_splitting_mm_per_s": 0}, "Ir2": {"isomer_shift_mm_per_s": 0.68, "quadrupole_splitting_mm_per_s": 0.92, "Vzz_1e21_V_per_m2": 5.62, "asymmetry": 0.59, "Vzz_axis": "along ⟨110⟩"}}, "mean_isomer_shift_mm_per_s": 0.75}, "structure": {"cell": {"a": 12.074}, "sites": [["Nb", "24e", 0.3167, 0, 0], ["Ir", "4a", 0, 0, 0], ["Ir", "24d", 0, 0.25, 0.25], ["Al", "32f", 0.1198, 0.1198, 0.1198], ["Al", "32f", 0.3377, 0.3377, 0.3377]], "relaxed_in": "r²SCAN", "starting_structure": "a guess, made by putting other elements into another crystal's structure, and relaxing or resizing it with learned potentials"}, "ground_state": {"method": "r²SCAN", "program": "dft", "energy_above_hull_meV_per_atom": 0, "magnetic_order": "none"}, "notes_on_the_results": {"notes": ["The parameters are for atoms at rest. Velocities are for the γ ray of 73 keV. The splitting has the sign of eQVzz, for the ground level's tabulated quadrupole moment Q of +751 mb (Stone, IAEA, INDC(NDS)-0833, 2021). A site's number counts its element's sites in the structure's order.", "By Löwdin's projections in the DFT code, Ir1's d orbitals hold 8.31 electrons; Ir2's d orbitals hold 8.18 electrons, and dxy + dx²−y² − (dxz + dyz)/2 − dz² is −0.06, with z along the axis of Vzz. These counts move charge from anions to cations, so they compare only between sites with like neighbours, and to about 0.03 electron. A positive imbalance makes Vzz more positive, but uneven p orbitals, which aren't counted, often outweigh it.", "The isomer shift is against Ir metal, from the density at the nucleus by a straight line that is fitted to the measured shifts of 7 sites. So few sites make the known error itself unsure, and five of them are complex ions, which we calculated in salts of our own choice."]}, "run_times": {"this_property": ["r²SCAN single point with electric field gradients (29 atoms, 6×6×6 k-mesh): 44 s on 4 vCPUs (Intel Xeon).", "r²SCAN single point with electric field gradients on a coarser k-mesh as a check (29 atoms, 5×5×5 k-mesh): 11 s on 4 vCPUs (Intel Xeon).", "r²SCAN single point (29 atoms, 6×6×6 k-mesh): 9 s on 16 vCPUs (AMD EPYC).", "Together these used 6.1 vCPU-minutes."]}}